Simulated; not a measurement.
{"formula": "FePd2Se6", "space_group": "C2/m", "property": "magnetic ground state among collinear orders", "method": {"name": "r²SCAN+rVV10", "program": "dft", "known_error": "On metals of V to Ni other than oxides and halides in our tests, it told rightly whether a magnet has a net moment or is an antiferromagnet in 82 of 96, made strong magnets' net moments 14% too large on average, and gave moments to 13 of 22 that have no magnetic order. Its competing phases and elements may have used any of our builds. Put on one zero, their energies agreed within 0.13 meV per atom in nine of ten, but about one magnetic run in fifty ended in another state."}, "notes": ["The moments are spins alone, and a site's is that within a sphere whose radius is about 0.4 of its atom's shortest bond.", "Plain r²SCAN's moments in the antiferromagnetic metals that we tested were about right where the measured ones are large, but 1 to 2 μB too high where those are about 2 μB or less. Plain r²SCAN also gives moments, small or large, to many metals that have no magnetic order.", "Without a U, r²SCAN+rVV10 can turn an insulating sulfide or selenide with moments into a metal, as r²SCAN did GaV₄S₈ in our tests, though most such metals had no gap in HSE06 either."], "caution": "Some of these results are doubtful; see the notes after them.", "values": {"magnetic_order": "antiferromagnetic", "kind_of_order_is_decided_in_this_method": true, "net_moment_μB_per_formula_unit": 0.0, "site_moments_μB": {"Fe": [2.38, -2.38]}, "list_of_orders": [{"order": "the ground state's order (spins opposed in all of the Fe–Fe pairs at 3.60 Å, half at 6.02 Å and half at 9.62 Å)", "energy_meV_per_magnetic_atom": -12.9}, {"order": "parallel spins", "energy_meV_per_magnetic_atom": 0}, {"order": "spins opposed in none of the Fe–Fe pairs at 3.60 Å, all at 6.02 Å and all at 9.62 Å", "energy_meV_per_magnetic_atom": 0.7}, {"order": "spins opposed in none of the Fe–Fe pairs at 3.60 Å, none at 6.02 Å and all at 9.62 Å", "energy_meV_per_magnetic_atom": 1.4}]}, "structure": {"cell": {"a": 11.399, "b": 3.633, "c": 11.806, "beta": 128.32}, "sites": [["Fe", "2a", 0, 0, 0], ["Pd", "4i", 0.3353, 0, 0.6691], ["Se", "4i", 0.0901, 0, 0.4205], ["Se", "4i", 0.2388, 0, 0.24], ["Se", "4i", 0.4213, 0, 0.0783]], "relaxed_in": "r²SCAN+rVV10", "starting_structure": "a calculated one from the Alexandria database"}, "ground_state": {"method": "r²SCAN+rVV10", "program": "dft", "energy_above_hull_meV_per_atom": 67}, "notes_on_the_results": {"notes": ["By their coarse meshes of k-points, the list's energies can be several meV off.", "Spins are opposed in all of the Fe–Fe pairs at 3.63 Å. The spins form alternating (1 1 −1) layers, 3.4 Å apart.", "This is the lowest state found from 16 collinear starts. The list's distances and energies, per Fe, are from rougher runs with fewer k-points, on the structure relaxed from parallel spins. With the two compared states relaxed and with the full k-points, this state lies 19.5 meV per Fe below parallel spins. The list leaves out further states, from +3.3 up.", "In its magnetic order, a distortion strains the crystal by up to 0.6% and shifts atoms by up to 0.02 Å, which is averaged out in the structure that is given."]}}